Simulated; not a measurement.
{"series": "A film of a polar (Pca2₁) fluorite-type crystal (111), 4 cation planes thick, at the polar bulk's lattice, between Ru(0001) electrodes", "what_changes": "the film", "about": "These values are gathered from the members' own records, and the series may have further members that aren't given here. A pair of members is compared in the methods that have both. The methods disagree on it if two put it in opposite orders, each by more than any stated margin, and it's otherwise too close to tell if one is within that margin. Signs are counted likewise. A percentage is null where the mean size is within the margin. Agreement between methods doesn't show that they're right.", "quantities": [{"quantity": "the upward polarisation in the film's middle, as a share of the bulk's at the same strain, after relaxing from the upward state", "methods_and_checks": ["Each is a shorted, periodic stack at 0 K, relaxed in r²SCAN+rVV10 in VASP from one domain, with interfaces that the learned potential PET-MAD proposed. The other methods are single points on that structure. The electrodes are strained onto the film, by amounts and in cells that can differ between members. An alloy is one ordered arrangement. A stack with an electrode of pure Fe, Co or Ni has collinear spin, and any other has no spin, even if it's magnetic. The barriers' changes on switching also miss our mark. Eight are a mean of 0.7 eV (130%) from measured ones, which is worse than guessing no change. SrRuO₃'s screening length on BaTiO₃ is 2.1 and 3.4 times two measured ones. An electrode twice as thick moved two stacks' changes by 0.05 eV (14 and 10%). Faces of nearly the same energy can have very different barriers, and the search can miss a lower one. Between HfO₂, Hf₀.₅Zr₀.₅O₂ and ZrO₂ on one electrode, beyond the usual shift between those films, 30% of the barriers differed by over 0.25 eV (14% of their mean), and the worst by 2.5 eV, which can reverse the change on switching. So such a difference may come from the face that was found, and not from the film or electrode."], "members": [{"member": "HfO₂", "note": "Its cell has 45 Å², with an electrode strained by up to 2%. It has doubts on its thinness.", "r²SCAN+rVV10": 1.12}, {"member": "Hf₀.₅Zr₀.₅O₂", "note": "Its cell has 45 Å², with an electrode strained by up to 3%. It has doubts on its thinness.", "r²SCAN+rVV10": 1.14}, {"member": "ZrO₂", "note": "Its cell has 46 Å², with an electrode strained by up to 3%. It has doubts on its thinness.", "r²SCAN+rVV10": 1.19}]}]}